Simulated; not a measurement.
{"formula": "BaGe4O9", "space_group": "P321", "property": "Seebeck coefficient against doping and temperature", "of": {"carriers": "holes"}, "method": {"name": "Boltzmann equation at a constant relaxation time, on r²SCAN's bands with spin–orbit coupling", "program": "The DFT code and BoltzTraP2 26.3.1", "known_error": "In our only tests with gaps over 1 eV in r²SCAN, on three oxides and TiCoSb, whose gaps reach 2.2 eV, it fell short of all 14 measured coefficients, typically by a third. Our checks add no k-points between the lines that a note describes, so a value can occasionally be off by several times what they show, above all where many bands cross near an edge, as in a supercell."}, "notes": ["Each mass is that of one parabolic band with as many holes and the same conductivity or Seebeck coefficient.", "While one sign of carrier conducts, the coefficient depends on how the relaxation time changes with energy, and not on its length. The second set of values has scattering in proportion to the density of states, which in doped crystals missed measurements by more, nearly always falling short, and sometimes had the wrong sign.", "Doping only moves the Fermi level in the static crystal's bands, which is crude at 10²¹ per cm³. Phonon drag and polarons are left out, and whether the crystal can be so doped or so heated isn't calculated.", "The remaining notes are on the crystal's structure and ground state.", "The gap in r²SCAN is typically 20 to 30% too narrow, by our tests."], "caution": "Some of these results are doubtful; see the notes after them.", "values": {"net_doping_per_cm3": [1e+18, 1e+19, 1e+20, 1e+21], "seebeck_coefficient_microvolt_per_K": {"300 K": [783, 584, 386, 187], "600 K": [819, 620, 422, 221], "900 K": [843, 645, 446, 246]}, "seebeck_coefficient_with_scattering_by_density_of_states_microvolt_per_K": {"300 K": [747, 549, 352, 164], "600 K": [808, 609, 411, 212], "900 K": [836, 638, 439, 240]}, "seebeck_coefficient_by_axis_microvolt_per_K": {"a": {"300 K": [775, 577, 379, 182], "600 K": [827, 628, 430, 231], "900 K": [876, 678, 480, 283]}, "c": {"300 K": [783, 585, 387, 188], "600 K": [818, 620, 421, 220], "900 K": [841, 642, 444, 244]}}, "conductivity_over_relaxation_time_1e18_per_ohm_m_s": {"300 K": [0.0058, 0.058, 0.58, 5.5], "600 K": [0.004, 0.04, 0.4, 3.7], "900 K": [0.0029, 0.029, 0.29, 2.8]}, "conductivity_over_relaxation_time_by_axis_1e18_per_ohm_m_s": {"a": {"300 K": [0.00049, 0.0049, 0.049, 0.45], "600 K": [0.00034, 0.0034, 0.033, 0.31], "900 K": [0.00027, 0.0027, 0.027, 0.26]}, "c": {"300 K": [0.016, 0.16, 1.6, 15], "600 K": [0.011, 0.11, 1.1, 11], "900 K": [0.0083, 0.083, 0.82, 7.8]}}, "fermi_level_below_the_valence_band_top_eV": {"300 K": [-0.18, -0.12, -0.06, 0.01], "600 K": [-0.41, -0.29, -0.17, -0.04], "900 K": [-0.65, -0.47, -0.29, -0.11]}, "conductivity_mass_in_electron_masses": {"300 K": [4.9, 4.9, 4.9, 5.2], "600 K": [7.1, 7.1, 7.1, 7.5], "900 K": [9.6, 9.6, 9.6, 10]}, "seebeck_mass_in_electron_masses": {"300 K": [9.4, 9.4, 9.3, 8.6], "600 K": [6.2, 6.2, 6.2, 5.7], "900 K": [5.0, 5.0, 5.0, 4.7]}, "highest_power_factor_over_relaxation_time_1e10_W_per_m_K2_s": {"300 K": 19, "600 K": 18, "900 K": 17}, "doping_at_that_power_factor_per_cm3": {"300 K": 1e+21, "600 K": 1e+21, "900 K": 1e+21}, "seebeck_coefficient_at_that_power_factor_microvolt_per_K": {"300 K": 187, "600 K": 221, "900 K": 246}, "gap_of_these_bands_eV": 4.04}, "structure": {"cell": {"a": 11.649, "c": 4.755}, "sites": [["Ba", "3e", 0.332, 0, 0], ["Ge", "1a", 0, 0, 0], ["Ge", "2d", "1/3", "2/3", 0.1011], ["Ge", "3f", 0.821, 0, 0.5], ["Ge", "6g", 0.1498, 0.6625, 0.5916], ["O", "3f", 0.5179, 0, 0.5], ["O", "6g", 0.0636, 0.1518, 0.2352], ["O", "6g", 0.1115, 0.7868, 0.6916], ["O", "6g", 0.182, 0.5885, 0.8752], ["O", "6g", 0.2502, 0.5137, 0.3256]], "relaxed_in": "r²SCAN", "starting_structure": "a calculated one from the Materials Project"}, "ground_state": {"method": "r²SCAN", "program": "dft", "energy_above_hull_meV_per_atom": 0, "magnetic_order": "none"}, "notes_on_the_results": {"notes": ["The bands have a gap of 4.04 eV, against a gap of 4.04 eV without spin–orbit coupling.", "Within 0.3 eV of their top, the valence bands have maxima at Γ (one valley), at K (one valley, shared by 2 bands, 0.02 eV lower), at a point near k = (0.47, 0, 0.32) (2 valleys, 0.03 eV lower), at a point near k = (0, 0, 0.33) (2 valleys, 0.04 eV lower) and further off at other points. Here k is in the reciprocal axes of the conventional cell. Valleys with a barrier of under 15 meV between them count as one. Where two bands cross, the interpolation can make the crossing look like a valley.", "The sums count the calculated bands' states within 1.2 eV of the band edges, with BoltzTraP2's limit on the Fermi function's argument (fd._FD_XMAX) set to 60. For the second set, our script finds the mean squared velocity at each energy in bins of 0.005 meV, on up to eight randomly shifted k-meshes.", "BoltzTraP2 interpolated the bands from 539 k-points that symmetry leaves distinct, and misses further points near the edges by about 2 meV. The crystal's lattice planes lie up to 10.1 Å apart, so each k-point near a band edge was put on a line of 16 across the zone, at right angles to those planes. As a check, the sums were repeated with lines of half as many, with other random shifts. That changes the given tables of Seebeck coefficients and conductivities by 1% or less, with a coefficient's size taken as at least 86 μV/K and at most 500.", "The values without an axis are for grains of all orientations side by side. It can conduct under 5% as well in the plane of a and b as it does at best, so the coefficient there is of little use.", "The highest power factor is sought among the dopings of 10¹⁷ to 10²¹ per cm³ that give the coefficient the carriers' own sign, and leave the Fermi level within 0.5 eV of the gap. At 300, 600 and 900 K it is still rising at one of those limits."]}, "run_times": {"this_property": ["r²SCAN+SOC single point with band energies, 3 runs (42 atoms, 20 k-points): from 66 s (bands at 20 k-points) to 2.8 min (bands at 61 k-points) on 16 vCPUs, summing to 5.0 min.", "r²SCAN+SOC single point with band energies, 5 runs (42 atoms, 20 k-points): from 7.7 min (bands at 95 k-points) to 20 min (bands at 96 k-points) on 16 vCPUs (Intel Xeon), summing to 66 min.", "BoltzTraP2, band interpolation and Boltzmann transport, 2 runs (42 atoms, 56 bands): 26 s (241 irreducible k-points) and 32 s (539 irreducible k-points) on 4 vCPUs (Intel Xeon).", "BoltzTraP2, band interpolation and search for valleys (42 atoms, 56 bands, 68 irreducible k-points): 3 s on 4 vCPUs (AMD EPYC).", "Together these used 19 vCPU-hours."]}}